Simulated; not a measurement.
{"formula": "La6Ru2Zn", "space_group": "C2/m", "property": "plasma frequency and Fermi velocity", "method": {"name": "r²SCAN", "program": "The DFT code and BoltzTraP2 26.3.1", "known_error": "In our tests on 28 metals, its plasma frequencies missed the measured ones by 13% in the median and were mostly too high, most of all in the magnets Fe and FeSn, at 1.7 and 2.6 times the measured."}, "notes": ["BoltzTraP2 interpolated the bands from 13746 irreducible k-points. The sums over the Fermi surface are at 300 K, without spin–orbit coupling. The plasma frequency is Drude's, unscreened. All electrons are taken to have one mean free path λ, which isn't calculated. Correlations that make electrons heavier are left out."], "structure": {"cell": {"a": 6.526, "b": 10.672, "c": 7.644, "beta": 96.59}, "sites": [["La", "4i", 0.2287, 0, 0.8847], ["La", "8j", 0.19, 0.3169, 0.7107], ["Ru", "4g", 0, 0.2455, 0], ["Zn", "2c", 0, 0, 0.5]], "relaxed_in": "r²SCAN", "starting_structure": "a calculated one from the Alexandria database"}, "values": {"plasma_frequency_eV": 2.24, "rms_fermi_velocity_1e5_m_per_s": 2.6, "resistivity_times_mean_free_path_1e-16_ohm_m2": 28.3, "lowest_plasma_frequency_eV": 1.76, "highest_plasma_frequency_eV": 2.59, "resistivity_times_mean_free_path_along_best_axis_1e-16_ohm_m2": 22.2, "resistivity_times_mean_free_path_along_worst_axis_1e-16_ohm_m2": 40.6}, "ground_state": {"method": "r²SCAN", "program": "dft", "energy_above_hull_meV_per_atom": 87, "magnetic_order": "none"}, "notes_on_the_results": {"notes": ["The plasma frequency is 2.59 eV at 7° from [10−1], 2.29 at 2° from [101] and 1.76 along b, with a root mean square of 2.24. On their own k-mesh, these sums have 0.83 states per eV and atom at the Fermi level.", "The resistivity times λ is 22.2 × 10⁻¹⁶ Ω m² at 4° from [10−1], 27.4 at 13° from [101] and 40.6 along b, with a harmonic mean of 28.3."]}, "run_times": {"this_property": ["r²SCAN single point with band energies, 20 runs (9 atoms, 192 k-points): from 19 s (bands at 320 k-points) to 2.9 min (bands at 1,697 k-points) on 16 vCPUs, summing to 23 min.", "BoltzTraP2, band interpolation and Boltzmann transport, 4 runs (9 atoms, 8 bands): from 4 s (77 irreducible k-points) to 18 s (1,697 irreducible k-points) on 4 vCPUs (AMD EPYC), summing to 31 s.", "BoltzTraP2, band interpolation and Boltzmann transport, 2 runs (9 atoms, 8 bands): 64 s (4,514 irreducible k-points) and 14 min (13,746 irreducible k-points) on 32 vCPUs.", "Together these used 14 vCPU-hours."]}}